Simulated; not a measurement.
{"material": "amorphous Co₅₀Fe₂₁Si₁₇Nb₁₂", "nominal_atomic_percent": {"Co": 50.0, "Fe": 21.0, "Nb": 12.0, "Si": 17.0}, "how_its_cells_were_made": "The learned potential PET-OMat-S 1.0 cooled 4 melts of about 100 atoms (starting temperature 1700 to 2100 K) at 19 to 23 K/ps, with its pressure corrected to DFT's, to 45% of their starting temperature, and then to 300 K in a few ps. VASP, in r²SCAN at one k-point, with collinear spin from a ferromagnetic start, then relaxed each glass's atoms and volume at 0 K. So fast a quench leaves more disorder than a real glass has, and the composition may really crystallise or unmix.", "cell": "Number 1 of 4. One cell's values scatter about the glass's.", "atoms_in_the_cell": {"Co": 50, "Fe": 21, "Nb": 12, "Si": 17}, "structure": {"method": "A learned potential's quench, relaxed in r²SCAN by VASP.", "cubic_cell_side_angstrom": 10.632, "positions_angstrom": {"Co": [[5.8, 4.0, 8.99], [8.59, 0.14, 0.43], [2.62, 6.55, 9.47], [0.14, 3.07, 8.07], [7.66, 0.05, 8.91], [0.47, 7.56, 0.13], [6.91, 0.87, 2.11], [6.9, 4.8, 6.81], [10.22, 9.68, 9.36], [7.49, 4.01, 0.01], [3.13, 2.76, 5.01], [4.06, 7.53, 5.42], [6.58, 1.79, 10.35], [9.17, 5.88, 10.24], [2.58, 7.6, 7.35], [6.54, 8.54, 8.43], [1.62, 4.22, 3.52], [7.48, 1.43, 4.89], [4.83, 9.76, 4.92], [9.77, 7.68, 5.86], [6.78, 10.44, 6.66], [2.91, 8.76, 3.71], [9.22, 7.15, 1.83], [9.88, 1.4, 5.06], [5.93, 3.2, 5.16], [8.87, 9.91, 5.45], [0.55, 9.38, 7.01], [2.47, 1.54, 0.56], [6.75, 6.17, 9.48], [0.82, 7.79, 2.8], [3.07, 6.35, 3.45], [4.65, 3.78, 6.93], [0.91, 5.08, 9.96], [4.89, 3.65, 0.55], [3.18, 2.34, 2.55], [8.94, 0.22, 3.08], [8.56, 2.27, 9.15], [0.06, 1.41, 10.08], [8.92, 4.65, 1.99], [1.21, 10.01, 0.35], [4.13, 2.12, 9.16], [5.1, 5.82, 2.08], [1.18, 1.85, 3.73], [4.63, 9.1, 7.17], [9.74, 5.17, 6.6], [0.64, 3.29, 1.47], [7.96, 4.31, 4.44], [1.46, 1.11, 6.16], [5.68, 7.82, 0.85], [6.15, 10.02, 0.16]], "Fe": [[4.23, 4.16, 3.49], [5.21, 7.86, 3.35], [3.04, 0.49, 4.27], [0.18, 0.95, 1.83], [3.67, 10.18, 0.04], [9.65, 2.95, 3.45], [7.47, 8.97, 1.93], [4.38, 8.3, 9.4], [6.89, 9.89, 4.04], [4.84, 9.97, 2.33], [6.63, 2.12, 7.7], [5.56, 5.73, 4.85], [6.53, 8.09, 5.88], [8.75, 2.27, 1.21], [0.59, 3.47, 5.64], [8.64, 3.02, 6.35], [5.2, 1.5, 3.72], [1.45, 7.48, 5.31], [3.42, 4.46, 8.9], [7.29, 6.5, 3.26], [8.1, 6.75, 7.73]], "Nb": [[10.31, 5.78, 4.02], [0.6, 9.89, 4.38], [6.64, 3.51, 2.44], [4.97, 6.4, 7.64], [2.79, 4.76, 1.16], [2.09, 0.53, 8.56], [4.39, 1.13, 6.49], [10.59, 7.2, 8.3], [2.86, 5.24, 5.75], [9.73, 0.8, 7.49], [3.0, 7.81, 1.23], [8.36, 8.26, 10.17]], "Si": [[8.04, 6.29, 5.44], [9.02, 8.32, 3.77], [8.4, 4.47, 8.5], [5.26, 0.07, 8.75], [4.68, 5.93, 10.36], [9.86, 3.69, 10.34], [0.32, 5.72, 1.46], [1.74, 3.01, 9.77], [10.03, 9.25, 1.51], [2.36, 10.42, 2.19], [7.33, 6.09, 1.01], [2.66, 9.62, 6.13], [1.27, 5.08, 7.7], [4.81, 1.45, 1.13], [2.48, 2.86, 7.29], [1.92, 8.7, 9.33], [8.7, 9.01, 7.53]]}}, "density": {"method": "The volume that VASP's r²SCAN gave after the learned potential's quench.", "known_error": "Against 31 measured amorphous metals it was 3% high on average, and its root-mean-square error in a change was 9%.", "g_per_cm3": 7.89}}